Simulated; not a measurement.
{"material": "amorphous Si₆₅Al₃₀Ca₅ oxynitride with 52% N", "nominal_atomic_percent": {"Al": 12.35, "Ca": 2.06, "N": 30.59, "O": 28.24, "Si": 26.76}, "how_its_cells_were_made": "The learned potential PET-MAD-S 1.6 cooled 6 melts of about 99 atoms (starting temperature 3900 to 4400 K) at 86 to 97 K/ps, with its pressure corrected to DFT's, to 45% of their starting temperature, and then to 300 K in a few ps. VASP, in r²SCAN+rVV10 without spin, then relaxed each glass's atoms and volume at 0 K. Springs kept the hot anions from pairing. So fast a quench leaves more disorder than a real glass has, and the composition may really crystallise or unmix.", "cell": "Number 4 of 6. One cell's values scatter about the glass's.", "atoms_in_the_cell": {"Al": 12, "Ca": 2, "N": 30, "O": 27, "Si": 26}, "structure": {"method": "A learned potential's quench, last relaxed in r²SCAN+rVV10 by our DFT code.", "cubic_cell_side_angstrom": 10.523, "positions_angstrom": {"Al": [[6.17, 9.61, 0.16], [2.51, 9.27, 1.29], [10.28, 5.64, 0.55], [8.99, 10.48, 3.65], [7.14, 6.56, 0.44], [3.19, 2.89, 5.91], [3.05, 0.15, 4.24], [5.05, 2.91, 0.6], [1.87, 3.9, 8.31], [0.85, 1.51, 6.2], [7.15, 7.77, 5.99], [5.18, 9.32, 7.63]], "Ca": [[4.4, 6.24, 6.77], [2.08, 3.01, 2.69]], "N": [[5.58, 2.04, 2.22], [2.94, 2.48, 8.9], [6.12, 4.53, 3.66], [9.64, 9.82, 0.25], [0.34, 7.62, 4.26], [7.17, 0.28, 9.75], [2.67, 7.79, 2.47], [9.06, 7.9, 6.24], [0.76, 1.56, 0.09], [6.95, 1.99, 4.89], [4.81, 0.49, 4.36], [5.66, 2.52, 9.32], [0.63, 10.27, 6.73], [9.82, 2.42, 6.03], [8.5, 8.84, 2.79], [3.01, 0.01, 10.41], [8.41, 2.76, 10.1], [6.33, 6.93, 2.05], [7.69, 8.28, 10.48], [2.51, 8.02, 10.14], [2.5, 9.19, 5.0], [9.76, 1.19, 2.49], [3.3, 9.32, 7.63], [6.12, 4.54, 0.79], [0.4, 5.31, 5.65], [9.89, 7.1, 1.63], [5.91, 9.7, 1.99], [10.33, 3.8, 1.19], [8.72, 0.05, 5.45], [8.01, 3.33, 2.39]], "O": [[8.34, 4.32, 5.34], [8.45, 6.28, 3.83], [0.3, 3.75, 9.05], [1.59, 5.35, 3.03], [1.67, 3.01, 6.78], [1.17, 7.68, 6.85], [6.12, 10.44, 6.72], [6.57, 6.11, 5.73], [2.44, 5.61, 8.54], [4.54, 1.83, 6.62], [1.83, 5.72, 0.62], [2.2, 1.54, 4.9], [4.99, 9.12, 9.46], [0.15, 6.53, 9.58], [6.47, 8.44, 4.48], [8.43, 5.38, 0.26], [4.13, 4.04, 7.2], [10.43, 3.53, 3.8], [1.01, 9.9, 1.96], [8.93, 9.72, 8.09], [5.97, 7.85, 7.29], [7.69, 1.88, 7.53], [2.9, 4.05, 4.65], [3.38, 0.11, 2.46], [2.74, 6.6, 4.95], [3.3, 2.58, 0.88], [3.98, 5.36, 2.1]], "Si": [[7.79, 3.9, 0.75], [10.51, 7.06, 5.89], [3.28, 9.27, 9.35], [5.02, 0.48, 2.69], [9.07, 8.48, 1.1], [1.84, 5.27, 4.65], [7.34, 5.32, 4.59], [9.52, 7.36, 3.25], [9.63, 2.93, 2.49], [0.07, 0.39, 1.16], [2.51, 1.6, 10.28], [2.06, 7.91, 4.05], [6.65, 8.44, 2.9], [8.31, 1.66, 6.02], [4.44, 2.72, 8.17], [8.43, 9.72, 9.58], [5.68, 1.01, 5.64], [6.63, 2.86, 3.34], [1.75, 6.6, 9.66], [1.93, 9.16, 6.62], [5.61, 5.39, 2.25], [9.91, 3.93, 5.33], [2.58, 6.18, 1.99], [9.55, 9.57, 6.6], [10.2, 2.9, 10.24], [7.25, 1.86, 9.11]]}}, "density": {"method": "The volume that VASP's r²SCAN+rVV10 gave after the learned potential's quench.", "known_error": "It was 4% from the measured density (root mean square) in 45 oxide glasses and dense films.", "g_per_cm3": 2.83}, "thermal_conductivity": {"method": "Calculated by the harmonic theory of Allen and Feldman, in r²SCAN+rVV10 without spin, by our plane-wave PAW DFT code. That relaxed the cell's atoms again at its volume, to 0.003 eV/Å, and found its force constants by perturbation theory, at 500 eV and Γ. They were interpolated to 4×4×4 wavevectors, with the long-ranged forces of the Born charges. A mode's diffusivity sums its couplings to the others by the heat flux, and we gave that sum's delta function a Gaussian's standard deviation of 1.7 meV, which is four spacings of the lower half of the modes. The modes have Bose–Einstein statistics, and the structure is frozen at every temperature. Anharmonicity, the long free paths of sound waves, any electrons' heat and a film's interfaces are left out.", "known_error": "It usually reads low, and it failed its check on films. For about 55 bulk oxide glasses at room temperature, it gave a median 0.8 of the measured value, and 0.65 to 1.1 for eight in ten. About a quarter of those were measured as diffusivities, which we multiplied by our own heat capacities. For 19 oxide and nitride films the median was 0.8 too, but that range was 0.5 to 1.6, and it predicted the changes between one laboratory's films no better than assuming none. In–Zn and In–Ga–Zn oxides read 0.45 to 0.75, and no oxide of Hf or Zr could be checked. Other temperatures are nearly unchecked, and the cold values can be much lower still, as Si₃N₄'s was at 100 K.", "cautions": ["Some of these results are doubtful; see the notes after them."], "at_300_k_w_per_m_k": 1.24, "along_x_y_and_z_at_300_k_w_per_m_k": [1.22, 1.34, 1.16], "by_temperature_w_per_m_k": {"100 K": 0.49, "150 K": 0.767, "200 K": 0.973, "250 K": 1.12, "300 K": 1.24, "400 K": 1.39, "500 K": 1.48, "600 K": 1.54}, "notes_on_the_results": {"cautions": ["In this cell, halving or doubling the Gaussian changes the value at 100 K by 11%."]}}, "dielectric_response": {"method": "Perturbation theory in r²SCAN+rVV10 by our DFT code, on a shifted 2×2×2 mesh, with the ions' part from the harmonic modes at Γ. One soft mode can dominate that part in a cell.", "known_error": "These weren't themselves checked against measurements. In 356 oxide cells both constants were a median 2% above those of a method in VASP, whose static constant erred by about 25% against measured oxides. That one was 1.6 to 1.8 times too high for five of nine films with much La or Zr, and only 0.4 to 0.6 of the four highest measured constants, those of Nb₂O₅, SrTa₂O₆, LaLuO₃ and a bismuth borate.", "electronic_dielectric_constant": 3.26, "static_dielectric_constant": 7.67, "mean_born_charges_e": {"Al": 2.74, "Ca": 2.6, "N": -2.24, "O": -1.94, "Si": 3.13}}, "run_times": ["r²SCAN+rVV10 relaxation, perturbation theory with a field and Allen–Feldman sums in our DFT code (97 atoms): 321 s on 16 vCPUs (AMD EPYC)."]}